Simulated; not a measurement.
{"series": "Adatoms on monolayer h-BN under 1.5% of biaxial tension", "what_changes": "the adatom", "about": "These values are gathered from the members' own records, and the series may have further members that aren't given here. A pair of members is compared in the methods that have both. The methods disagree on it if two put it in opposite orders, each by more than any stated margin, and it's otherwise too close to tell if one is within that margin. Signs are counted likewise. A percentage is null where the mean size is within the margin. Agreement between methods doesn't show that they're right.", "quantities": [{"quantity": "barrier for hopping, in the easiest direction, in eV", "methods_and_checks": ["Plane-wave PAW in the DFT code. Sites and paths were searched on a learned potential that was corrected to each member's first method, and were converged in every semilocal one, while any hybrid's values are single points. A barrier for hopping is the highest saddle on the lowest route that was found from the adatom's lowest site to a copy of it, less that site's energy. On flat faces, mostly of metals, r²SCAN+rVV10's barriers have a median error of 26% against 87 measurements, which misses our mark of 20%. Only 9 of them weren't on metals."], "members": [{"member": "Al", "r²SCAN+rVV10": 0.042, "rev-vdW-DF2": 0.045, "PBEsol": 0.068, "HSE06": 0.015}, {"member": "Ti", "note": "Its own record lists a doubt.", "r²SCAN+rVV10": 0.215, "HSE06": 0.186}, {"member": "Mn", "note": "Its own record lists a doubt.", "HSE06": 0.002}, {"member": "Co", "note": "Its own record lists a doubt.", "r²SCAN+rVV10": 0.144, "HSE06": 0.027}, {"member": "Ni", "note": "Its own record lists a doubt.", "rev-vdW-DF2": 0.395, "PBEsol": 0.317}, {"member": "Cu", "r²SCAN+rVV10": 0.149, "rev-vdW-DF2": 0.093, "PBEsol": 0.128, "HSE06": 0.075}, {"member": "Mo", "note": "Its own record lists a doubt.", "r²SCAN+rVV10": 0.003, "rev-vdW-DF2": 0.003, "PBEsol": 0.003, "HSE06": 0.004}, {"member": "Ru", "r²SCAN+rVV10": 0.382, "rev-vdW-DF2": 0.387, "PBEsol": 0.55, "HSE06": 0.34}, {"member": "Ag", "note": "Its own record lists a doubt.", "r²SCAN+rVV10": 0.004, "rev-vdW-DF2": 0.003, "PBEsol": 0.015}, {"member": "Ta", "note": "Its own record lists a doubt.", "r²SCAN+rVV10": 0.18, "rev-vdW-DF2": 0.131, "PBEsol": 0.339}, {"member": "W", "note": "Its own record lists a doubt.", "r²SCAN+rVV10": 0.013, "rev-vdW-DF2": 0.067, "PBEsol": 0.045, "HSE06": 0.009}, {"member": "Ir", "note": "Its own record lists a doubt.", "rev-vdW-DF2": 0.415, "PBEsol": 0.314}, {"member": "Pt", "r²SCAN+rVV10": 0.686, "rev-vdW-DF2": 0.744, "PBEsol": 0.807, "HSE06": 0.71}, {"member": "Au", "r²SCAN+rVV10": 0.1, "rev-vdW-DF2": 0.041, "PBEsol": 0.049, "HSE06": 0.028}]}, {"quantity": "adsorption energy, in eV", "methods_and_checks": ["Plane-wave PAW in the DFT code. Sites and paths were searched on a learned potential that was corrected to each member's first method, and were converged in every semilocal one, while any hybrid's values are single points. An adsorption energy is from the clean slab and the free atom, and is negative where the atom binds. Against 26 measured adsorption energies of metal atoms, nearly all on metals, r²SCAN+rVV10's median error is 26% (0.53 eV; always guessing the measured median gives 15%), and it binds too strongly in 21. That misses our mark of 10%."], "members": [{"member": "Al", "r²SCAN+rVV10": -0.315, "rev-vdW-DF2": -0.347, "PBEsol": -0.408, "HSE06+D3(BJ)": -0.425}, {"member": "Ti", "note": "Its own record lists a doubt.", "r²SCAN+rVV10": -0.904, "HSE06+D3(BJ)": -0.735}, {"member": "Mn", "note": "Its own record lists a doubt.", "r²SCAN+rVV10": -0.164, "HSE06+D3(BJ)": -0.305}, {"member": "Co", "note": "Its own record lists a doubt.", "r²SCAN+rVV10": -0.807, "HSE06+D3(BJ)": -0.219}, {"member": "Ni", "note": "Its own record lists a doubt.", "r²SCAN+rVV10": -0.763, "rev-vdW-DF2": -1.239, "PBEsol": -1.644, "HSE06+D3(BJ)": -0.251}, {"member": "Cu", "r²SCAN+rVV10": -0.605, "rev-vdW-DF2": -0.385, "PBEsol": -0.517, "HSE06+D3(BJ)": -0.259}, {"member": "Mo", "note": "Its own record lists a doubt.", "r²SCAN+rVV10": -0.254, "rev-vdW-DF2": -0.268, "PBEsol": -0.177, "HSE06+D3(BJ)": -0.373}, {"member": "Ru", "r²SCAN+rVV10": -1.026, "rev-vdW-DF2": -1.322, "PBEsol": -1.773, "HSE06+D3(BJ)": -0.896}, {"member": "Ag", "note": "Its own record lists a doubt.", "r²SCAN+rVV10": -0.3, "rev-vdW-DF2": -0.195, "PBEsol": -0.153, "HSE06+D3(BJ)": -0.231}, {"member": "Ta", "note": "Its own record lists a doubt.", "r²SCAN+rVV10": -0.884, "rev-vdW-DF2": -0.793, "PBEsol": -1.26, "HSE06+D3(BJ)": -0.706}, {"member": "W", "note": "Its own record lists a doubt.", "r²SCAN+rVV10": -0.363, "rev-vdW-DF2": -0.443, "PBEsol": -0.372, "HSE06+D3(BJ)": -0.45}, {"member": "Ir", "note": "Its own record lists a doubt.", "r²SCAN+rVV10": -1.151, "rev-vdW-DF2": -1.415, "PBEsol": -1.752, "HSE06+D3(BJ)": -0.86}, {"member": "Pt", "r²SCAN+rVV10": -1.808, "rev-vdW-DF2": -1.903, "PBEsol": -2.214, "HSE06+D3(BJ)": -1.585}, {"member": "Au", "r²SCAN+rVV10": -0.567, "rev-vdW-DF2": -0.403, "PBEsol": -0.444, "HSE06+D3(BJ)": -0.337}]}]}